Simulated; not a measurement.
{"formula": "YRuSi", "space_group": "Pnma", "property": "pair of antisites", "of": {"defect": "Ru and Si on each other's sites", "charge": 0}, "method": {"name": "r²SCAN supercell, relaxed in a fixed cell", "program": "dft", "known_error": "It wasn't checked against measurement; in our tests larger cells changed it by up to 0.52 eV, and may change it by more where the two atoms aren't neighbours or leave their sites."}, "notes": ["Two nearby atoms of unlike elements, from among Ru, Si and Y, were exchanged in a supercell of 48 atoms that repeats every 10.0 Å, and all atoms were relaxed in the fixed cell.", "The remaining notes are on the crystal's structure and ground state.", "A real form can lie above another if it is made at high pressure or temperature. DFT can also misrank two forms, as r²SCAN puts rutile above anatase, and hcp Co above bcc."], "caution": "The crystal's structure or ground state is in some doubt; see the notes after the results.", "structure": {"cell": {"a": 6.997, "b": 4.322, "c": 7.084}, "sites": [["Y", "4c", 0.0138, 0.25, 0.1871], ["Ru", "4c", 0.3477, 0.25, 0.9329], ["Si", "4c", 0.1942, 0.25, 0.6054]], "relaxed_in": "r²SCAN", "starting_structure": "a calculated one from the Materials Project"}, "values": {"energy_to_exchange_two_nearby_atoms_eV": 2.61}, "ground_state": {"method": "r²SCAN", "program": "dft", "energy_above_hull_meV_per_atom": 20, "magnetic_order": "none"}, "notes_on_the_results": {"notes": ["The cheapest pair is Ru–Si (2.44 Å), whose exchange takes 2.61 eV.", "The mean distance to the atoms that were nearest to each site goes from 2.50 to 2.54 Å with Si on Ru's site (3 Si and 1 Ru, which end at 2.40 to 2.60 Å) and from 2.50 to 2.54 Å with Ru on Si's site (1 Si and 3 Ru, which end at 2.40 to 2.59 Å).", "A learned potential (PET-OMat) gave DFT its first guesses, and found no other low minimum by pushing the atoms around this pair, leaving aside any in which it goes back. Also relaxed: Ru–Si (2.50 Å), 0.03 eV higher; Ru–Y (2.95 Å), 0.33 eV higher; Ru–Si (2.56 Å), 0.39 eV higher. Part of that comparison is only on the relaxation's coarser k-points. Further pairs were relaxed only with that potential, which puts Si–Y (3.05 Å), Si–Y (2.99 Å), Ru–Y (2.93 Å) and 2 more higher, though it can misrank them.", "The remaining notes are on the crystal's structure and ground state.", "The crystal lies 20 meV per atom above another structure of this formula, one built by analogy with a form of GdRuSi, in space group P4/nmm."]}, "run_times": {"this_property": ["The learned potential PET-OMat, relaxations of a supercell with an antisite pair (48 atoms, 9 defect positions): 29 s on 16 vCPUs (AMD EPYC).", "r²SCAN relaxation in a fixed cell, 5 runs (48 atoms, 16 k-points): from 24 s (4 steps) to 41 s (6 steps) on 16 vCPUs (AMD EPYC), summing to 2.8 min.", "r²SCAN single point, 11 runs: from 14 s (12 atoms, 864 k-points) to 4.0 min (48 atoms, 6×6×6 k-mesh) on 16 vCPUs (AMD EPYC), summing to 12 min.", "r²SCAN single point (12 atoms, 64 k-points): 11 s on 4 vCPUs (AMD EPYC).", "Together these used 4.2 vCPU-hours.", "Its runs, timed or not, include those on the perfect crystal."]}}